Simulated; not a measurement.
{"formula": "SrIrGa3", "space_group": "Cmcm", "property": "Bader charges", "method": {"name": "r²SCAN, with Bader's analysis of the density", "program": "our DFT code", "known_error": "In our tests on over 100 crystals, our DFT code's and VASP's mean charges of an element differed by 0.01 e in the median, and by about 0.3 e at most, in perchlorates, where our DFT code's match a calculation with all the electrons."}, "notes": ["Sites are numbered by element in the order of the structure's list, and are given only where an element's atoms differ by 0.05 e or more.", "A Bader charge is not an oxidation state: in a salt it's usually smaller, and in an alloy it also counts how the atoms share the space.", "Our own script averages the atoms' charges, and gives any maximum of the density on a bond between two like atoms of a non-metal or metalloid to those atoms.", "Electrons between the atoms, as in an electride, count as an atom's unless the density has a maximum there.", "The values leave out spin–orbit coupling."], "values": {"mean_charges_e": {"Sr": 1.39, "Ir": -1.37, "Ga": -0.01}, "charges_of_unlike_sites_e": {"Ga1": -0.21, "Ga2": 0.1}, "mean_basin_volumes_Å3": {"Sr": 18.0, "Ir": 26.6, "Ga": 18.5}}, "structure": {"cell": {"a": 6.309, "b": 10.355, "c": 6.12}, "sites": [["Sr", "4c", 0, 0.2425, 0.25], ["Ir", "4c", 0, 0.8955, 0.25], ["Ga", "4c", 0, 0.6621, 0.25], ["Ga", "8e", 0.2658, 0, 0]], "relaxed_in": "r²SCAN", "starting_structure": "a calculated one from the Alexandria database"}, "ground_state": {"method": "r²SCAN", "program": "our DFT code", "energy_above_hull_meV_per_atom": 22, "magnetic_order": "none"}, "run_times": {"this_property": ["Our DFT code, r²SCAN single point with Bader charges (10 atoms, 448 k-points): 31 s on 4 vCPUs (AMD EPYC)."]}}